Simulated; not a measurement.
{"formula": "Cu2C2N3H2Br2", "space_group": "C2/c", "property": "relaxed structure and formation energy", "method": {"name": "r²SCAN", "program": "dft", "known_error": "On compounds other than oxides and halides in our tests, it missed measured formation enthalpies by 0.06 eV per atom and volumes by 1.6% on average. Its competing phases and elements may have used any of our builds. Put on one zero, their energies agreed within 0.13 meV per atom in nine of ten, but about one magnetic run in fifty ended in another state."}, "notes": ["The hull is built from a list of measured and predicted phases of these elements, in the same method. Most of those were relaxed by a learned potential and then loosely by DFT, which in a few left the potential's cell as it was.", "In our tests the cohesive energies of 22 transition metals missed by 0.4 eV per atom on average, and a compound carries its elements' errors in proportion.", "An organic compound can lie far above the hull and still keep, since its bonds change only over high barriers.", "A label such as Cu1 counts that element's sites, in the structure's order.", "The formation energy is relative to fcc Cu, graphite, N₂ molecules, H₂ molecules and solid Br₂.", "Our list of phases has no other structure of this formula, so none was compared.", "r²SCAN binds monovalent Cu in halides too weakly against divalent Cu and the metal, by 0.3 to 0.5 eV for each Cu atom in our tests against measurement. So it makes the real CuCl, CuBr and CuI unstable, and halides with less Cu too stable.", "Its gap is called direct or indirect in the zone of the magnetic cell, which is twice as large as the crystal's primitive cell and folds its bands.", "r²SCAN can choose the wrong magnetic order, or give one to a crystal that really has none."], "caution": "Some of these results are doubtful; see the notes after them.", "values": {"formation_energy_eV_per_atom": -0.114, "energy_above_hull_meV_per_atom": 151, "cohesive_energy_eV_per_atom": 4.18, "band_gap_eV": 0.52, "gap_is_direct": false, "least_direct_gap_eV": 0.54, "density_g_per_cm3": 3.69, "volume_Å3_per_atom": 14.52, "magnetic_order": "antiferromagnetic", "kind_of_order_is_decided_in_this_method": true, "net_moment_μB_per_formula_unit": 0.0, "dimensions_of_bonding": 3, "is_polar": false, "nearest_neighbours_Å": {"C–H": 1.08, "C–N": 1.32, "Cu–N": 1.93, "Cu–Br": 2.37}, "neighbours": {"Cu1": "2 N at 1.94 Å (180° apart) and 4 Br (2 at 2.60 and 2 at 2.94 Å) [CuN₂Br₄ octahedron, uneven bonds, angles 83 to 97°; 2 more N at 2.92 Å]", "Cu2": "1 N at 1.93 Å and 2 Br at 2.37 Å [CuNBr₂ trigonal plane]", "C": "1 H at 1.08 Å and 2 N at 1.32 and 1.35 Å (N–C–N 112°)", "N1": "2 C at 1.35 Å (103° apart) and 1 Cu at 1.93 Å", "N2": "1 C at 1.32 Å, 1 N at 1.36 Å (C–N–N 106°) and 1 Cu at 1.94 Å", "H": "1 C at 1.08 Å", "Br": "3 Cu (1 at 2.37, 1 at 2.60 and 1 at 2.94 Å, the nearest two 117° apart)"}, "shortest_distances_of_other_pairs_Å": {"Cu–C": 2.96, "Cu–Cu": 3.51}, "lowest_mixture_of_other_formulas": [{"formula": "NH4Br", "space_group": "P4/nmm", "share_of_atoms": 0.273, "formation_energy_eV_per_atom": -0.578, "structure_is_from": "the Materials Project"}, {"formula": "Cu3Br4", "space_group": "P-43m", "share_of_atoms": 0.239, "formation_energy_eV_per_atom": -0.432, "structure_is_from": "OQMD"}, {"formula": "N2", "space_group": "Pa-3", "share_of_atoms": 0.227, "formation_energy_eV_per_atom": -0.016, "structure_is_from": "the Materials Project"}, {"formula": "C", "share_of_atoms": 0.182}, {"formula": "Cu", "share_of_atoms": 0.08}], "energy_above_that_mixture_meV_per_atom": 151}, "measured": ["Measured at 90 K: a = 9.500 Å, b = 12.632 Å, c = 6.968 Å and β = 131.62° (Ouellette et al., Inorganic Chemistry, 2006; COD 4350527). The relaxed volume is 2.2% larger. In the measured cell, the relaxed fractional coordinates put every atom but H within 0.08 Å of its measured place, and every H within 0.14 Å. A measured place of H is often rough, above all where it was found with X-rays, which hardly see H and put it too near the atom that it is bonded to.", "Measured: volume 14.21 Å³/atom (90 K, diffraction)."], "structure": {"cell": {"a": 9.761, "b": 12.402, "c": 7.018, "beta": 131.25}, "sites": [["Cu", "4a", 0, 0, 0], ["Cu", "4e", 0, 0.4552, 0.25], ["C", "8f", 0.0062, 0.2321, 0.4062], ["N", "4e", 0, 0.2994, 0.25], ["N", "8f", 0.0038, 0.1299, 0.3506], ["H", "8f", 0.012, 0.2578, 0.5578], ["Br", "8f", 0.2391, 0.4246, 0.0484]], "relaxed_in": "r²SCAN", "before_relaxation": {"source": "a measured one from the Crystallography Open Database", "space_group": "C2/c", "cell": {"a": 9.5, "b": 12.632, "c": 6.968, "beta": 131.62}, "sites": [["Cu", "4a", 0, 0, 0], ["Cu", "4e", 0, 0.4492, 0.25], ["C", "8f", 0.0025, 0.2295, 0.4038], ["N", "4e", 0, 0.2958, 0.25], ["N", "8f", 0.0015, 0.1293, 0.3496], ["H", "8f", 0.0048, 0.2523, 0.5358], ["Br", "8f", 0.2418, 0.4248, 0.0545]]}}, "notes_on_the_results": {"notes": ["DFT reaches this structure both by itself and after a learned potential has taken the relaxation's first steps. No distortion of lower symmetry was looked for, except any that an order of spins or orbitals brings, so the crystal may be unstable against one.", "Through its 2 N and 4 Br, Cu1 shares edges with 2 Cu, and corners with 4 Cu (Cu–Br–Cu 97 to 117°). Through its 1 N and 2 Br, Cu2 shares corners with 4 Cu (Cu–Br–Cu 97 to 117°). That count leaves out C.", "Without a U, the gap in r²SCAN of a compound with moments on an open d shell can be several times too narrow."]}, "run_times": {"relaxation_and_ground_state": ["The learned potential PET-MAD, first guess at the structure, which DFT may not use (22 atoms): 16 s on 4 vCPUs (Intel Xeon).", "r²SCAN single point, 4 runs (22 atoms, 36 k-points): from 10 s (light settings) to 19 s (spin-polarised) on 4 vCPUs (AMD EPYC), summing to 61 s.", "r²SCAN single point, 14 runs (spin-polarised): from 7 s (22 atoms, 48 k-points, light settings) to 32 s (44 atoms, 64 k-points) on 16 vCPUs (AMD EPYC), summing to 4.2 min.", "r²SCAN relaxation, 2 runs (22 atoms, spin-polarised): 20 s (36 k-points, 8 steps) and 29 s (60 k-points, 9 steps) on 16 vCPUs (AMD EPYC).", "r²SCAN single point with band energies, 3 runs (44 atoms, 64 k-points, spin-polarised): from 39 s (bands at 15 k-points) to 1.9 min (bands at 142 k-points) on 16 vCPUs (AMD EPYC), summing to 3.7 min.", "Together these used 2.4 vCPU-hours."]}}